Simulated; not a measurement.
{"formula": "LaHfSe3", "space_group": "C2/m", "property": "relaxed structure and formation energy", "method": {"name": "r²SCAN+rVV10", "program": "dft"}, "notes": ["A learned potential took the relaxation's first steps, and DFT finished it. No distortion of lower symmetry was looked for, except any that an order of spins or orbitals brings, so the crystal may be unstable against one.", "The values with spin–orbit coupling rest on a further run, with no atom moved and the spins started along c. All the others leave it out.", "The hull is built from a list of measured and predicted phases of these elements, in the same method. Most of those were relaxed by a learned potential and then loosely by DFT, which in a few left the potential's cell as it was.", "In our tests the cohesive energies of 22 transition metals missed by 0.4 eV per atom on average, and a compound carries its elements' errors in proportion.", "The states at the Fermi level are averaged over about 0.1 eV.", "A label such as Se1 counts that element's sites, in the structure's order.", "The formation energy is relative to double hcp La, hcp Hf and trigonal Se.", "Our list of phases has no other structure of this formula, so none was compared."], "caution": "Some of these results are doubtful; see the notes after them.", "values": {"formation_energy_eV_per_atom": -1.849, "energy_above_hull_meV_per_atom": 87, "cohesive_energy_eV_per_atom": 5.65, "band_gap_eV": 0.0, "states_at_fermi_level_per_eV_per_atom": 0.35, "unenhanced_sommerfeld_coefficient_mJ_per_K2_per_mol_of_atoms": 0.82, "density_g_per_cm3": 7.17, "volume_Å3_per_atom": 25.66, "magnetic_order": "antiferromagnetic", "kind_of_order_is_decided_in_this_method": false, "net_moment_μB_per_formula_unit": 0.0, "formation_energy_with_spin_orbit_eV_per_atom": -1.847, "band_gap_with_spin_orbit_eV": 0.0, "states_at_fermi_level_with_spin_orbit_per_eV_per_atom": 0.35, "dimensions_of_bonding": 3, "is_polar": false, "nearest_neighbours_Å": {"Hf–Se": 2.68, "La–Se": 3.0}, "neighbours": {"La": "8 Se at 3.00 to 3.22 Å, 3 La (1 at 3.65 and 2 at 3.92 Å) and 1 Hf at 3.81 Å", "Hf": "6 Se (2 at 2.68, 1 at 2.69 and 3 at 2.71 Å) and 2 Hf at 3.56 Å [HfSe₆ octahedron, angles 84 to 97°]", "Se1": "3 Hf (2 at 2.68 and 1 at 2.71 Å) and 1 La at 3.22 Å", "Se2": "2 Hf at 2.71 Å (93° apart) and 3 La (2 at 3.00 and 1 at 3.08 Å)", "Se3": "1 Hf at 2.69 Å and 4 La (2 at 3.11 and 2 at 3.19 Å)"}, "lowest_mixture_of_other_formulas": [{"formula": "La2HfSe5", "space_group": "Pnma", "share_of_atoms": 0.8, "formation_energy_eV_per_atom": -2.076, "structure_is_from": "the Materials Project"}, {"formula": "HfSe", "space_group": "P-6m2", "share_of_atoms": 0.2, "formation_energy_eV_per_atom": -1.375, "structure_is_by_analogy": true}], "energy_above_that_mixture_meV_per_atom": 87}, "structure": {"cell": {"a": 15.034, "b": 3.921, "c": 8.707, "beta": 91.14}, "sites": [["La", "4i", 0.1075, 0, 0.4066], ["Hf", "4i", 0.3066, 0, 0.1421], ["Se", "4i", 0.1349, 0, 0.0406], ["Se", "4i", 0.2486, 0, 0.6679], ["Se", "4i", 0.4528, 0, 0.3257]], "relaxed_in": "r²SCAN+rVV10", "before_relaxation": {"source": "a calculated one from the Alexandria database", "space_group": "C2/m", "cell": {"a": 15.204, "b": 3.928, "c": 8.779, "beta": 91.62}, "sites": [["La", "4i", 0.1077, 0, 0.4084], ["Hf", "4i", 0.306, 0, 0.1449], ["Se", "4i", 0.1364, 0, 0.0388], ["Se", "4i", 0.25, 0, 0.667], ["Se", "4i", 0.4527, 0, 0.327]]}}, "notes_on_the_results": {"notes": ["Through its 8 Se, La shares faces with 3 La and 1 Hf, edges with 4 La and 2 Hf, and corners with 6 Hf. Through its 6 Se, Hf shares a face with 1 La, edges with 2 La and 4 Hf, and corners with 6 La.", "The magnetic order is undecided, since the lowest states are too close to rank with confidence. DFT often gives a metal weak moments that the real one lacks, so this one's may not be real."], "on_the_method": {"known_error": "On compounds with a large volume per atom in our tests, it missed measured formation enthalpies by 0.06 eV per atom and volumes by 1.7% on average. Its competing phases and elements may have used any of our builds. Put on one zero, their energies agreed within 0.13 meV per atom in nine of ten, but about one magnetic run in fifty ended in another state."}}, "run_times": {"relaxation_and_ground_state": ["The learned potential PET-MAD, first guess at the structure, which DFT may not use (10 atoms): 20 s on 4 vCPUs (AMD EPYC).", "r²SCAN+rVV10 single point, 2 runs (10 atoms): 19 s (144 k-points, light settings) and 20 s (40 k-points, spin-polarised) on 4 vCPUs (AMD EPYC).", "r²SCAN+rVV10 single point, 17 runs (spin-polarised): from 10 s (10 atoms, 144 k-points, light settings) to 77 s (20 atoms, 216 k-points) on 16 vCPUs, summing to 6.7 min.", "r²SCAN+rVV10 relaxation (10 atoms, 160 k-points, spin-polarised, 6 steps): 24 s on 16 vCPUs (AMD EPYC).", "r²SCAN+rVV10 single point with band energies (20 atoms, 216 k-points, bands at 125 k-points, spin-polarised): 2.1 min on 16 vCPUs (Intel Xeon).", "r²SCAN+rVV10 single point with density of states (20 atoms, 40 k-points, 320-point k-mesh for the density of states, spin-polarised): 62 s on 16 vCPUs (Intel Xeon).", "r²SCAN+rVV10+SOC single point with density of states (20 atoms, 40 k-points, 320-point k-mesh for the density of states): 2.9 min on 16 vCPUs (AMD EPYC).", "Together these used 3.6 vCPU-hours."]}}